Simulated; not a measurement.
{"formula": "Sr2CrNbO6", "space_group": "C2/m", "property": "relaxed structure and formation energy", "method": {"name": "r²SCAN+U (U = 1 eV on Cr)", "program": "dft", "known_error": "On oxides and halides with a U in our tests, it missed measured formation enthalpies by 0.03 eV per atom and volumes by 1% on average. Its competing phases and elements may have used one too. Put on one zero, their energies agreed within 0.13 meV per atom in nine of ten, but about one magnetic run in fifty ended in another state."}, "notes": ["A learned potential took the relaxation's first steps, and DFT finished it. No distortion of lower symmetry was looked for, except any that an order of spins or orbitals brings, so the crystal may be unstable against one.", "The hull is built from a list of measured and predicted phases of these elements, in the same method. Most of those were relaxed by a learned potential and then loosely by DFT, which in a few left the potential's cell as it was.", "The energies of the metals with a U, and of O₂, F₂ and Cl₂, each have a shift that is fitted to measured formation enthalpies.", "A label such as O1 counts that element's sites, in the structure's order.", "The formation energy is relative to fcc Sr (ferromagnetic in r²SCAN, unlike the real metal; the moments lower that metal by about 8 meV per Sr atom), Cr's fitted energy, bcc Nb and O₂'s fitted energy.", "Its gap is called direct or indirect in the zone of the magnetic cell, which is twice as large as the crystal's primitive cell and folds its bands.", "In our tests on oxides, the gap in r²SCAN with a U missed measured ones by 0.5 eV on average, and was about as often too wide as too narrow.", "r²SCAN+U can choose the wrong magnetic order, or give one to a crystal that really has none."], "values": {"formation_energy_eV_per_atom": -3.137, "energy_above_hull_meV_per_atom": 0, "band_gap_eV": 2.22, "gap_is_direct": false, "least_direct_gap_eV": 2.54, "density_g_per_cm3": 5.63, "volume_Å3_per_atom": 12.26, "magnetic_order": "antiferromagnetic", "kind_of_order_is_decided_in_this_method": true, "net_moment_μB_per_formula_unit": 0.0, "dimensions_of_bonding": 3, "is_polar": false, "nearest_neighbours_Å": {"Cr–O": 1.98, "Nb–O": 1.98, "Sr–O": 2.59}, "neighbours": {"Sr": "12 O at 2.59 to 3.01 Å [SrO₁₂ cuboctahedron]", "Cr": "6 O at 1.98 Å [CrO₆ octahedron]", "Nb": "6 O at 1.98 Å [NbO₆ octahedron]", "O1": "1 Nb at 1.98 Å, 1 Cr at 1.98 Å (Nb–O–Cr 167°) and 4 Sr (1 at 2.59, 2 at 2.79 and 1 at 3.01 Å)", "O2": "1 Nb at 1.98 Å, 1 Cr at 1.98 Å (Nb–O–Cr 171°) and 4 Sr (1 at 2.67, 1 at 2.68 and 2 at 2.90 Å)"}, "shortest_distances_of_other_pairs_Å": {"Sr–Cr": 3.41, "Sr–Nb": 3.41, "Sr–Sr": 3.93, "Cr–Nb": 3.93}, "lowest_mixture_of_other_formulas": [{"formula": "Sr5Nb4O15", "space_group": "P-3c1", "share_of_atoms": 0.4, "formation_energy_eV_per_atom": -3.308, "structure_is_from": "the Materials Project"}, {"formula": "SrCr2O4", "space_group": "Pmmn", "share_of_atoms": 0.35, "formation_energy_eV_per_atom": -2.66, "structure_is_from": "the Materials Project"}, {"formula": "Sr4Nb2O9", "space_group": "P6_3/m", "share_of_atoms": 0.25, "formation_energy_eV_per_atom": -3.271, "structure_is_from": "the Materials Project"}], "energy_above_that_mixture_meV_per_atom": -65}, "measured": ["Measured on Sr2CrNbO6 (Fm-3m): band gap 2.36 eV (diffuse reflectance)."], "structure": {"cell": {"a": 9.654, "b": 5.572, "c": 5.594, "beta": 125.39}, "sites": [["Sr", "4i", 0.2503, 0, 0.7516], ["Cr", "2a", 0, 0, 0], ["Nb", "2d", 0, 0.5, 0.5], ["O", "4i", 0.2501, 0, 0.2887], ["O", "8j", 0.0198, 0.2499, 0.7696]], "relaxed_in": "r²SCAN+U (U = 1 eV on Cr)", "before_relaxation": {"source": "a calculated one from the Alexandria database", "space_group": "C2/m", "cell": {"a": 9.788, "b": 5.65, "c": 5.68, "beta": 125.45}, "sites": [["Sr", "4i", 0.2506, 0, 0.7535], ["Cr", "2a", 0, 0, 0], ["Nb", "2d", 0, 0.5, 0.5], ["O", "4i", 0.2504, 0, 0.3011], ["O", "8j", 0.0265, 0.2501, 0.776]]}}, "notes_on_the_results": {"notes": ["Through its 12 O, Sr shares faces with 6 Sr, 4 Cr and 4 Nb, and corners with 12 Sr. Through its 6 O, Cr shares faces with 8 Sr, and corners with 6 Nb. Through its 6 O, Nb shares faces with 8 Sr, and corners with 6 Cr.", "Another structure of this formula, one from the Materials Project in space group Fm-3m, lies 2 meV per atom above the crystal, which counts as a tie, and has nearly the same volume.", "Occupations of the d shells' natural orbitals, out of 1 for each spin, with U = 1 eV on Cr: Cr, majority 0.98, 0.97 × 2, 0.30 × 2 and minority 0.24 × 2, 0.11 × 2, 0.10."]}, "run_times": {"relaxation_and_ground_state": ["The learned potential PET-OMat, first guess at the structure, which DFT may not use (10 atoms): 10 s on 4 vCPUs (AMD EPYC).", "r²SCAN+U single point, 11 runs: from 7 s (10 atoms, 48 k-points, light settings) to 22 s (20 atoms, 24 k-points, spin-polarised, light settings) on 4 vCPUs (AMD EPYC), summing to 2.2 min.", "r²SCAN+U single point, 2 runs (spin-polarised): 9 s (10 atoms, 300 k-points) and 20 s (20 atoms, 150 k-points) on 16 vCPUs (AMD EPYC).", "r²SCAN+U relaxation (10 atoms, 4×4×4 k-mesh, spin-polarised, 5 steps): 11 s on 16 vCPUs (Intel Xeon).", "r²SCAN+U single point with band energies, 2 runs (20 atoms, 150 k-points, spin-polarised): 25 s (bands at 34 k-points) and 36 s (bands at 148 k-points) on 16 vCPUs (AMD EPYC).", "Together these used 37 vCPU-minutes."]}}